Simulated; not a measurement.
{"formula": "NbFeAl", "space_group": "Amm2", "property": "magnetocrystalline anisotropy and orbital moments", "method": {"name": "r²SCAN with spin–orbit coupling, in the projected form, by second variation, summed by tetrahedra, without the spins' canting", "program": "dft", "known_error": "On 20 ferromagnetic metals in our tests, given their measured structures and orders, it had the measured easy direction for 16 and the anisotropy constant within a factor of two for 10, but another order can reverse its sign. r²SCAN has no unique form for spins that can tilt. On 60 random magnets with small cells, in the DFT code but with smearing, older PAW data and coarser k-meshes, the spin–orbit part in its multicollinear form, which we trust less, differed from the projected form's by a median of 21%, and had the other sign for 6."}, "notes": ["In the calculated order, spins are parallel out to 4.31 Å, and opposed in all of the Fe2–Fe3 pairs at 4.34 Å and in none of the Fe1–Fe1 pairs at 4.95 Å. An element's sites are numbered as they come in the structure. The real crystal's pattern can be another.", "The anisotropy field is 2K/M, the magnetic hardness is √(K/μ₀M²), and the bound on the energy product is for a coercivity as large as that field.", "The anisotropy is for 0 K, and includes the dipolar energy. We haven't tested the orbital moments against measurements.", "The remaining notes are on the crystal's structure and ground state.", "r²SCAN puts the magnetic metals Cr, Fe and Co too low in energy beside many of their compounds, so one that has been made can seem unstable, most of all where that element is among its competing phases.", "r²SCAN can give a metal moments that are too large, or that the real one lacks, and can choose the wrong order."], "values": {"anisotropy_constant_MJ_per_m3": 0.072, "anisotropy_energy_meV_per_magnetic_atom": 0.02, "easy_axis": "a", "hard_axis": "c", "direction_is_clear_of_the_k_point_error": true, "anisotropy_field_T": 0.7, "magnetic_hardness_parameter": 1.16, "bound_on_the_energy_product_kJ_per_m3": 14, "spin_magnetisation_T": 0.26, "orbital_moments_μB": {"spins along a": {"Nb1": -0.004, "Fe1": 0.049, "Fe2": 0.07, "Fe3": 0.049}, "spins along b": {"Nb1": -0.005, "Fe1": 0.054, "Fe2": 0.066, "Fe3": 0.057}}}, "structure": {"cell": {"a": 8.182, "b": 4.982, "c": 8.55}, "sites": [["Nb", "4c", 0.1846, 0, 0], ["Nb", "4c", 0.3086, 0, 0.3312], ["Fe", "2a", 0, 0, 0.4962], ["Fe", "2b", 0.5, 0, 0.8306], ["Fe", "4d", 0, 0.2401, 0.2546], ["Al", "4c", 0.2423, 0, 0.6717], ["Al", "4e", 0.5, 0.244, 0.0761]], "relaxed_in": "r²SCAN", "starting_structure": "a calculated one from the Materials Project"}, "ground_state": {"method": "r²SCAN", "program": "dft", "energy_above_hull_meV_per_atom": 3, "magnetic_order": "ferrimagnetic"}, "notes_on_the_results": {"notes": ["Spin–orbit coupling is added to the collinear state by second variation. In r²SCAN the spin moments within atomic spheres are Nb1 −0.22, Fe1 2.43, Fe2 −2.35, Fe3 2.37 μB.", "The easiest direction is a. Spins along b cost 0.0197 meV per magnetic atom more, and along c, the hardest, 0.1237. The barrier between the first two is K = 0.072 MJ/m³, to within about 0.031 from the k-points and how they are summed.", "In meV per magnetic atom, the energy along b less that along a is made of +0.083 from spin–orbit coupling in second variation with smearing, +0.007 from removing the smearing and −0.069 from the dipolar fields between the atoms (without a sample's shape). Half the change in each element's spin–orbit energy is Nb +0.003, Fe +0.074, Al +0.000. That splits what two elements cause together equally between them, and would add up to the first part if second order were exact.", "Orbital moments are means over a site's atoms, projected on orthogonalised (Löwdin) atomic orbitals, in second variation, and positive where parallel to the atom's spin.", "The dipolar part is summed over the spin density of the run without spin–orbit coupling. It leaves out each atom's field on itself, taking an atom to be all the points that lie nearest to it.", "In its projected form, r²SCAN sees the spin density only along the direction that is being tested, so a tilt of the spins away from that direction has no exchange field. Symmetry lets the spins cant when they lie along some of these directions. The projected form leaves out the energy of that canting, which can exceed the whole anisotropy, and reverse its sign.", "The finest k-mesh has 6,912 points. The directions' energies are summed on it by tetrahedra, which have no smearing but converge more slowly with the k-mesh. The density, the spin and orbital moments and the elements' shares have a Gaussian smearing of 0.1 eV. The PAW data and the cutoff, of 561 eV, are the defaults of the DFT code."]}, "run_times": {"this_property": ["r²SCAN single point (12 atoms, 256 k-points, spin-polarised): 84 s on 4 vCPUs (Intel Xeon).", "NumPy and SciPy, dipolar sum over the spin density: 11 s on 4 vCPUs (Intel Xeon).", "r²SCAN single point with force-theorem magnetic anisotropy, continued from the converged state, 2 runs (12 atoms, 256 k-points, spin-polarised): 9.1 min (2,048-point k-mesh for the non-self-consistent bands) and 28 min (6,912-point k-mesh for the non-self-consistent bands) on 4 vCPUs (Intel Xeon).", "Together these used 2.6 vCPU-hours."]}}